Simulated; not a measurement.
{"formula": "MgRhF6", "space_group": "R-3", "property": "pair of antisites", "of": {"defect": "Mg and Rh on each other's sites", "charge": 0}, "method": {"name": "r²SCAN supercell, relaxed in a fixed cell", "program": "dft", "known_error": "It wasn't checked against measurement; in our tests larger cells changed it by up to 0.52 eV, and may change it by more where the two atoms aren't neighbours or leave their sites."}, "notes": ["Two nearby atoms of unlike elements, from among Mg and Rh, were exchanged in a ferromagnetic supercell of 64 atoms that repeats every 10.0 Å, and all atoms were relaxed in the fixed cell.", "Only the neutral defect was calculated, though in a crystal with a gap a charged one may cost less.", "The remaining notes are on the crystal's structure and ground state.", "r²SCAN can choose the wrong magnetic order, or give one to a crystal that really has none."], "caution": "Some of these results are doubtful; see the notes after them.", "structure": {"cell": {"a": 4.995, "c": 13.551}, "sites": [["Mg", "3a", 0, 0, 0], ["Rh", "3b", 0, 0, 0.5], ["F", "18f", 0.0089, 0.3706, 0.2491]], "relaxed_in": "r²SCAN", "starting_structure": "a calculated one from the Materials Project"}, "values": {"energy_to_exchange_two_nearby_atoms_eV": 2.17}, "ground_state": {"method": "r²SCAN", "program": "dft", "energy_above_hull_meV_per_atom": 0, "magnetic_order": "ferromagnetic", "kind_of_order_is_decided_in_this_method": false}, "notes_on_the_results": {"notes": ["Those differ slightly, which adds to the error of any difference between the runs, and can by itself fail a check.", "The pair is Mg–Rh (3.66 Å), whose exchange takes 2.17 eV.", "The mean distance to the atoms that were nearest to each site goes from 1.99 to 1.94 Å with Rh on Mg's site (6 F) and from 1.91 to 1.99 Å with Mg on Rh's site (6 F, which end at 1.91 to 2.23 Å).", "The exchanged atoms' moments: Rh +0.4 μB, against +0.6 on its own site. Each is counted in a sphere whose size follows the atom's shortest bond, so part of a change can come from that. The crystal's gap in r²SCAN is 0.33 eV, and the swap leaves 1.0 empty states in it, about 0.2 eV above the valence band.", "A learned potential (PET-OMat) gave DFT its first guess, and found no other low minimum by pushing the atoms around this pair, leaving aside any in which it goes back.", "The remaining notes are on the crystal's structure and ground state.", "The magnetic order is undecided, since the lowest states are too close to rank with confidence.", "The gap depends on the order: in r²SCAN and on the same k-points, another state, with opposed spins and no net moment, has a gap that is 0.11 eV wider.", "Without a U, the gap in r²SCAN of a compound with moments on an open d shell can be several times too narrow.", "The ground state leaves out spin–orbit coupling, which is strong on Rh, and can change or remove the moments, and with them the order and any gap."]}, "run_times": {"this_property": ["The learned potential PET-OMat, relaxations of a supercell with an antisite pair (64 atoms, 1 defect position): 61 s on 16 vCPUs (AMD EPYC).", "r²SCAN relaxation in a fixed cell, 2 runs (64 atoms, 16 k-points, spin-polarised, 6 steps): 63 s to 2.4 min each on 16 vCPUs (AMD EPYC).", "r²SCAN single point, 4 runs (64 atoms, spin-polarised): from 42 s (16 k-points) to 3.1 min (4×4×4 k-mesh) on 16 vCPUs (AMD EPYC), summing to 6.1 min.", "r²SCAN single point (8 atoms, 128 k-points, spin-polarised): 6 s on 4 vCPUs (AMD EPYC).", "r²SCAN single point (64 atoms, 16 k-points, spin-polarised): 3.0 min on 16 vCPUs (AMD EPYC).", "Together these used 3.6 vCPU-hours.", "Its runs, timed or not, include those on the perfect crystal."]}}